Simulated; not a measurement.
{"formula": "Sc6TcTl2", "space_group": "P-62m", "property": "magnetic ground state among collinear orders", "method": {"name": "r²SCAN", "program": "dft", "known_error": "On metals with no moment on V to Ni or in an f shell in our tests, it told rightly whether a magnet has a net moment or is an antiferromagnet in 4 of 7, gave moments to 7 of 18 that have no magnetic order, and made weak magnets' moments several times too large. Its competing phases and elements may have used any of our builds. Put on one zero, their energies agreed within 0.13 meV per atom in nine of ten, but about one magnetic run in fifty ended in another state."}, "notes": ["The moments are spins alone, and a site's is that within a sphere whose radius is about 0.4 of its atom's shortest bond.", "A label such as Sc1 counts that element's sites, in the structure's order.", "The values with spin–orbit coupling rest on a further run, with no atom moved and the spins started along c. All the others leave it out."], "caution": "Some of these results are doubtful; see the notes after them.", "values": {"magnetic_order": "ferrimagnetic", "kind_of_order_is_decided_in_this_method": true, "net_moment_μB_per_formula_unit": 1.65, "magnetisation_T": 0.094, "site_moments_μB": {"Sc1": 0.23, "Sc2": 0.1, "Tc": -0.28}, "spin_polarisation_at_fermi_level_percent": -12, "with_spin_orbit": {"sizes_of_spin_moments_μB": {"Sc": {"from": 0.1, "to": 0.23}, "Tc": 0.28}, "net_spin_moment_μB_per_formula_unit": 1.62}, "without_it_on_the_same_k_points": {"sizes_of_spin_moments_μB": {"Sc": {"from": 0.1, "to": 0.24}, "Tc": 0.29}, "net_spin_moment_μB_per_formula_unit": 1.66}, "list_of_orders": [{"order": "the ground state's order (spins opposed in all of the Sc1–Tc pairs at 3.09 Å)", "energy_meV_per_magnetic_atom": 0}, {"order": "no moments", "energy_meV_per_magnetic_atom": 10.9}]}, "structure": {"cell": {"a": 7.953, "c": 3.72}, "sites": [["Sc", "3f", 0.3883, 0, 0], ["Sc", "3g", 0.7586, 0, 0.5], ["Tc", "1a", 0, 0, 0], ["Tl", "2d", "1/3", "2/3", 0.5]], "relaxed_in": "r²SCAN", "starting_structure": "a calculated one from the Open Quantum Materials Database"}, "ground_state": {"method": "r²SCAN", "program": "dft", "energy_above_hull_meV_per_atom": 1}, "notes_on_the_results": {"notes": ["By their coarse meshes of k-points, the list's energies can be several meV off.", "The polarisation is averaged over about 0.1 eV, and is negative since it favours the minority spin.", "Spins are opposed in all of the Sc1–Tc pairs at 3.09 Å and in none of the Sc1–Sc1 pairs at 3.72 Å. DFT often gives a metal weak moments that the real one lacks, so this one's may not be real.", "This is the lowest state found from eight collinear starts. The list's distances and energies, per magnetic atom, are from rougher runs with fewer k-points, on the structure relaxed from parallel spins. Some spins of a parallel start turned over by themselves, so there is no relaxed parallel state to compare with. The atoms that count as magnetic here are half of the Sc and all of the Tc."]}}